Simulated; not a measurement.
{"formula": "CaNiGe", "space_group": "P2_1/c", "property": "relaxed structure and formation energy", "method": {"name": "r²SCAN", "program": "dft", "known_error": "On alloys and other crystals with few anions or none in our tests, it missed measured formation enthalpies by 0.05 eV per atom and volumes by 1.5% on average. Its competing phases and elements may have used any of our builds. Put on one zero, their energies agreed within 0.13 meV per atom in nine of ten, but about one magnetic run in fifty ended in another state."}, "notes": ["A learned potential took the relaxation's first steps, and DFT finished it. No distortion of lower symmetry was looked for, except any that an order of spins or orbitals brings, so the crystal may be unstable against one.", "The hull is built from a list of measured and predicted phases of these elements, in the same method. Most of those were relaxed by a learned potential and then loosely by DFT, which in a few left the potential's cell as it was.", "In our tests the cohesive energies of 22 transition metals missed by 0.4 eV per atom on average, and a compound carries its elements' errors in proportion.", "The states at the Fermi level are averaged over about 0.1 eV.", "The formation energy is relative to fcc Ca, ferromagnetic fcc Ni and diamond Ge."], "structure": {"cell": {"a": 5.988, "b": 5.948, "c": 7.441, "beta": 119.5}, "sites": [["Ca", "4e", 0.2002, 0.1407, 0.3915], ["Ni", "4e", 0.387, 0.5954, 0.322], ["Ge", "4e", 0.2612, 0.6421, 0.5668]], "relaxed_in": "r²SCAN", "before_relaxation": {"source": "a calculated one from the Alexandria database", "space_group": "P2_1/c", "cell": {"a": 6.013, "b": 5.932, "c": 7.512, "beta": 118.81}, "sites": [["Ca", "4e", 0.2013, 0.1398, 0.3908], ["Ni", "4e", 0.3874, 0.5958, 0.3192], ["Ge", "4e", 0.2521, 0.6391, 0.5617]]}}, "values": {"formation_energy_eV_per_atom": -0.586, "energy_above_hull_meV_per_atom": 0, "cohesive_energy_eV_per_atom": 4.12, "band_gap_eV": 0.0, "states_at_fermi_level_per_eV_per_atom": 0.29, "unenhanced_sommerfeld_coefficient_mJ_per_K2_per_mol_of_atoms": 0.69, "density_g_per_cm3": 4.94, "volume_Å3_per_atom": 19.22, "magnetic_order": "none", "dimensions_of_bonding": 3, "is_polar": false, "nearest_neighbours_Å": {"Ni–Ge": 2.28, "Ca–Ni": 2.82}, "neighbours": {"Ca": "4 Ni at 2.82 to 3.16 Å, 6 Ge at 3.11 to 3.34 Å and 1 Ca at 3.55 Å [2 more Ni at 3.55 Å]", "Ni": "3 Ge (1 at 2.28, 1 at 2.31 and 1 at 2.32 Å), 1 Ni at 2.57 Å and 4 Ca at 2.82 to 3.16 Å", "Ge": "3 Ni (1 at 2.28, 1 at 2.31 and 1 at 2.32 Å), 6 Ca at 3.11 to 3.34 Å and 1 Ge at 3.25 Å [1 more Ca at 3.72 Å]"}, "lowest_mixture_of_other_formulas": [{"formula": "Ca3Ni4Ge4", "space_group": "I-43m", "share_of_atoms": 0.524, "formation_energy_eV_per_atom": -0.574, "structure_is_from": "Alexandria"}, {"formula": "Ca2Ni3Ge2", "space_group": "Pmma", "share_of_atoms": 0.333, "formation_energy_eV_per_atom": -0.512, "structure_is_from": "the Materials Project"}, {"formula": "Ca2Ge", "space_group": "Pnma", "share_of_atoms": 0.143, "formation_energy_eV_per_atom": -0.723, "structure_is_from": "the Materials Project"}], "energy_above_that_mixture_meV_per_atom": -11}, "notes_on_the_results": {"notes": ["Another structure of this formula, one from the Materials Project in space group P4/nmm, lies 22 meV per atom above the crystal.", "The relaxed crystal is itself among the listed phases, one from Alexandria.", "No lower state came from starting with parallel spins.", "It has no gap, as the valence and conduction bands overlap, by at least 0.68 eV."]}, "run_times": {"relaxation_and_ground_state": ["The learned potential PET-OMat, first guess at the structure, which DFT may not use (12 atoms): 8 s on 4 vCPUs (Intel Xeon).", "r²SCAN single point, 2 runs (12 atoms): 17 s (150 k-points, light settings) and 20 s (40 k-points, spin-polarised) on 4 vCPUs.", "r²SCAN single point, 3 runs (12 atoms): from 9 s (150 k-points, spin-polarised, light settings) to 15 s (392 k-points) on 16 vCPUs (AMD EPYC), summing to 33 s.", "r²SCAN relaxation (12 atoms, 160 k-points, 6 steps): 16 s on 16 vCPUs (AMD EPYC).", "r²SCAN single point with band energies, 3 runs (12 atoms, 192 k-points): from 10 s (bands at 41 k-points) to 27 s (bands at 283 k-points) on 16 vCPUs (AMD EPYC), summing to 50 s.", "Together these used 29 vCPU-minutes."]}}